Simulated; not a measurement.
{"material": "amorphous In₀.₆Si₀.₄O₁.₇ on 4H-SiC", "family": "amorphous insulators on GaN and silicon carbide", "design": {"channel": "4H-SiC", "host": "In", "guest": "Si", "share": 0.4, "nitrogen": 0}, "what": "one cell of amorphous In₀.₆Si₀.₄O₁.₇", "formula": "In26O73Si17", "method": "Quenched from the melt with the learned potential PET-MAD, which also gave the vibrations, and relaxed with its cell in r²SCAN (our DFT code). The gap with vibrations is from one snapshot, so its difference from the gap at rest is noisy. A gap is at Γ. It passes over one filled level for every 20 anions, and up to as many empty ones that are spread over fewer than ten atoms. The optical permittivity is from r²SCAN in VASP.", "check_against_measurements": {"summary": "Barriers for holes were compared with 18 photoemission values from three groups, mostly of simple oxides on GaN. A change of insulator within one group's values was 0.63 eV off, against 1.03 eV for predicting no change, but among the metal oxides alone it was hardly better than predicting no change. Barriers for electrons failed the same check (1.6 eV off, no better than no change), and oxynitrides, the interface's own dipole and the other properties are unchecked.", "properties": {"barrier for holes": {"bar": "missed, with an error in a change of 0.63 eV, where 0.5 was allowed and predicting no change gives 1.03", "least_change_taken_as_resolved": "0.65 eV"}}, "failed": {"barrier for electrons": "an error in a change of 1.63 eV, against a bar of 0.50 and 1.60 for predicting no change"}}, "known_limit": "Against 12 measured cases on GaN and SiC, ten of this method's conduction edges were within about 0.8 eV, as often high as low. MgO's was about 3 eV too low, and that of an oxide of Al and Ti 1.5 eV too high. So a change in the barrier for electrons between insulators was no better than predicting none.", "caveats": ["By our own rule, a cell is partly crystallised if its cations' strongest Bragg peak is over half a perfect crystal's. Glassy ones have 0.15 to 0.4 of it, and some lie between.", "The hybrid's gaps of these glasses can miss those of real films by about 2 eV either way. Silica's is 9.9 eV against a measured 8.9 (Afanas'ev and Stesmans, 2000), and MgO's barriers on GaN are 2.3 eV for holes and 0.1 for electrons, against a measured 1.2 and 2.8 (Supardan and colleagues, 2019)."], "quench_ps": 14.1, "partly_crystallised": false, "density_g_cm3": 4.85, "optical_permittivity_zz": 3.181, "gap_ev": {"r2scan": 2.359, "hse06": 3.433, "dielectric_dependent_pbe0": 4.794, "dielectric_dependent_pbe0_with_vibrations": 4.576}, "cations": {"In": {"anions_around": 5.385, "median_bond_angstrom": 2.145}, "Si": {"anions_around": 4.0, "median_bond_angstrom": 1.633}}, "largest_force_left_ev_angstrom": 0.034, "structure_from_learned_potential": {"lattice_angstrom": [[11.679, 0.0, 0.0], [0.0, 11.679, 0.0], [0.0, 0.0, 11.679]], "sites_fractional": [["O", 0.0668, 0.8634, 0.1205], ["O", 0.7747, 0.4249, 0.4386], ["O", 0.847, 0.4547, 0.6896], ["O", 0.2502, 0.4831, 0.4506], ["In", 0.9947, 0.6609, 0.9283], ["O", 0.3194, 0.9904, 0.1292], ["O", 0.5919, 0.4578, 0.7516], ["In", 0.8772, 0.8715, 0.7749], ["Si", 0.24, 0.378, 0.9301], ["In", 0.3095, 0.1655, 0.1911], ["O", 0.4508, 0.2582, 0.8595], ["In", 0.5575, 0.2713, 0.7249], ["In", 0.0821, 0.3997, 0.1487], ["O", 0.2609, 0.7679, 0.1752], ["In", 0.9903, 0.8908, 0.4725], ["O", 0.3669, 0.9236, 0.9088], ["In", 0.2254, 0.8801, 0.0185], ["Si", 0.9862, 0.9238, 0.0236], ["In", 0.7319, 0.3276, 0.0295], ["In", 0.7894, 0.0081, 0.3067], ["O", 0.8348, 0.0399, 0.8378], ["O", 0.9079, 0.7267, 0.5153], ["O", 0.5491, 0.365, 0.0475], ["O", 0.8464, 0.6825, 0.7912], ["In", 0.2486, 0.9158, 0.2938], ["Si", 0.9129, 0.1323, 0.1246], ["O", 0.5741, 0.9818, 0.4762], ["O", 0.7053, 0.4324, 0.1893], ["O", 0.1333, 0.4356, 0.9895], ["O", 0.8067, 0.4569, 0.9165], ["O", 0.0378, 0.7554, 0.7258], ["In", 0.6747, 0.8394, 0.5309], ["O", 0.0916, 0.1357, 0.7069], ["Si", 0.1672, 0.4166, 0.5392], ["Si", 0.2915, 0.4833, 0.3177], ["O", 0.0022, 0.2018, 0.0489], ["Si", 0.1679, 0.7586, 0.772], ["Si", 0.3491, 0.9413, 0.7662], ["O", 0.4092, 0.5576, 0.6645], ["O", 0.568, 0.3544, 0.3701], ["O", 0.9478, 0.1009, 0.2569], ["O", 0.5786, 0.5056, 0.5285], ["O", 0.1627, 0.2608, 0.2174], ["O", 0.4577, 0.1616, 0.0742], ["O", 0.9665, 0.9559, 0.6479], ["In", 0.8367, 0.5611, 0.1643], ["Si", 0.8454, 0.7232, 0.3852], ["O", 0.2277, 0.4247, 0.6654], ["O", 0.742, 0.691, 0.0925], ["O", 0.7886, 0.1971, 0.1386], ["O", 0.4295, 0.8802, 0.328], ["O", 0.0513, 0.0608, 0.4895], ["Si", 0.9076, 0.4224, 0.8173], ["In", 0.047, 0.1659, 0.8814], ["O", 0.7165, 0.8755, 0.6957], ["O", 0.5343, 0.8201, 0.0905], ["Si", 0.5225, 0.9901, 0.3459], ["O", 0.2318, 0.0825, 0.3352], ["O", 0.2024, 0.2676, 0.8529], ["O", 0.0826, 0.9949, 0.9479], ["O", 0.6034, 0.6944, 0.9169], ["In", 0.5839, 0.8304, 0.8002], ["In", 0.084, 0.7046, 0.2283], ["O", 0.8857, 0.8437, 0.3213], ["In", 0.4278, 0.7293, 0.2205], ["O", 0.7417, 0.1692, 0.3793], ["O", 0.9991, 0.6154, 0.0971], ["O", 0.4553, 0.1138, 0.3293], ["O", 0.8849, 0.0039, 0.0744], ["O", 0.311, 0.4761, 0.858], ["O", 0.182, 0.5245, 0.2422], ["O", 0.6536, 0.2918, 0.5715], ["O", 0.6104, 0.6683, 0.6821], ["O", 0.0078, 0.5212, 0.8173], ["In", 0.9559, 0.6116, 0.6528], ["In", 0.8151, 0.3086, 0.2919], ["In", 0.7227, 0.1134, 0.5485], ["Si", 0.4544, 0.2776, 0.9936], ["O", 0.4488, 0.8683, 0.7051], ["O", 0.6491, 0.1121, 0.714], ["In", 0.4898, 0.9886, 0.0374], ["Si", 0.9983, 0.0879, 0.617], ["O", 0.8913, 0.1786, 0.6046], ["In", 0.0862, 0.1833, 0.3618], ["O", 0.8044, 0.9637, 0.4846], ["In", 0.7085, 0.5796, 0.8207], ["O", 0.7081, 0.7198, 0.4057], ["O", 0.0414, 0.4762, 0.5553], ["O", 0.6176, 0.987, 0.905], ["In", 0.2581, 0.2153, 0.685], ["Si", 0.646, 0.3957, 0.4784], ["O", 0.9689, 0.3121, 0.3873], ["In", 0.5285, 0.45, 0.2137], ["O", 0.3427, 0.0703, 0.7283], ["O", 0.3573, 0.3579, 0.2898], ["O", 0.4026, 0.568, 0.3008], ["O", 0.5305, 0.6121, 0.1255], ["O", 0.1635, 0.7438, 0.9117], ["O", 0.3287, 0.3313, 0.0309], ["O", 0.123, 0.8135, 0.371], ["Si", 0.2942, 0.5272, 0.7315], ["O", 0.6861, 0.2113, 0.9026], ["O", 0.9102, 0.3981, 0.1596], ["O", 0.2281, 0.8758, 0.7367], ["In", 0.4269, 0.2556, 0.4307], ["Si", 0.5448, 0.5491, 0.6546], ["In", 0.9037, 0.3508, 0.5471], ["O", 0.9399, 0.2933, 0.8244], ["O", 0.9108, 0.6246, 0.3133], ["O", 0.4134, 0.2683, 0.6027], ["Si", 0.6111, 0.7056, 0.0575], ["O", 0.1715, 0.2791, 0.5182], ["O", 0.2222, 0.643, 0.7195], ["O", 0.6212, 0.9776, 0.2486], ["O", 0.9258, 0.8278, 0.9438], ["Si", 0.7051, 0.0863, 0.8436]]}, "structure_after_r2scan": {"lattice_angstrom": [[12.02, 0.093, 0.057], [0.093, 11.24, 0.205], [0.057, 0.205, 11.739]], "sites_fractional": [["O", 0.069, 0.8457, 0.1168], ["O", 0.7704, 0.4149, 0.4373], ["O", 0.8496, 0.4433, 0.6856], ["O", 0.247, 0.4946, 0.4455], ["In", 0.0403, 0.6351, 0.9392], ["O", 0.3136, 0.9974, 0.1357], ["O", 0.5895, 0.4629, 0.7369], ["In", 0.8677, 0.8655, 0.7814], ["Si", 0.2458, 0.3904, 0.9253], ["In", 0.313, 0.1743, 0.206], ["O", 0.4553, 0.2574, 0.8665], ["In", 0.541, 0.2739, 0.7183], ["In", 0.0764, 0.405, 0.1418], ["O", 0.2646, 0.767, 0.1818], ["In", 0.988, 0.8946, 0.4687], ["O", 0.3475, 0.9462, 0.9129], ["In", 0.2225, 0.8835, 0.028], ["Si", 0.9858, 0.9048, 0.0204], ["In", 0.741, 0.3267, 0.0345], ["In", 0.7869, 0.0028, 0.3107], ["O", 0.8208, 0.0278, 0.8524], ["O", 0.9243, 0.7207, 0.5089], ["O", 0.5526, 0.3741, 0.0445], ["O", 0.8267, 0.6885, 0.7473], ["In", 0.2563, 0.9126, 0.3046], ["Si", 0.9225, 0.1184, 0.1313], ["O", 0.5752, 0.9627, 0.4866], ["O", 0.7109, 0.4328, 0.187], ["O", 0.1447, 0.4609, 0.9847], ["O", 0.7933, 0.4604, 0.9072], ["O", 0.0426, 0.7435, 0.7452], ["In", 0.6829, 0.8185, 0.5394], ["O", 0.0857, 0.1425, 0.7119], ["Si", 0.1636, 0.4273, 0.5341], ["Si", 0.2909, 0.4754, 0.315], ["O", 0.0119, 0.1911, 0.0573], ["Si", 0.1709, 0.7669, 0.7736], ["Si", 0.336, 0.9502, 0.7709], ["O", 0.4095, 0.5551, 0.6416], ["O", 0.5658, 0.3564, 0.3589], ["O", 0.9548, 0.0889, 0.2647], ["O", 0.5813, 0.5109, 0.5137], ["O", 0.1595, 0.2613, 0.211], ["O", 0.4552, 0.1723, 0.0864], ["O", 0.964, 0.9518, 0.6573], ["In", 0.8385, 0.5685, 0.1589], ["Si", 0.856, 0.7145, 0.3858], ["O", 0.2195, 0.439, 0.6603], ["O", 0.7388, 0.7042, 0.0942], ["O", 0.7995, 0.1849, 0.1451], ["O", 0.4329, 0.8694, 0.333], ["O", 0.0523, 0.0628, 0.4983], ["Si", 0.8947, 0.4159, 0.8177], ["In", 0.052, 0.1662, 0.8887], ["O", 0.7099, 0.8942, 0.6936], ["O", 0.5301, 0.8307, 0.0831], ["Si", 0.5276, 0.9761, 0.3565], ["O", 0.2373, 0.0839, 0.3493], ["O", 0.2017, 0.2754, 0.8573], ["O", 0.077, 0.9838, 0.9436], ["O", 0.6114, 0.7055, 0.911], ["In", 0.5766, 0.8501, 0.7922], ["In", 0.0903, 0.6966, 0.2384], ["O", 0.8899, 0.8406, 0.3186], ["In", 0.4301, 0.7298, 0.2145], ["O", 0.7473, 0.1657, 0.386], ["O", 0.0081, 0.6043, 0.1079], ["O", 0.4609, 0.1051, 0.3396], ["O", 0.8931, 0.989, 0.0793], ["O", 0.3156, 0.4841, 0.8425], ["O", 0.1841, 0.5195, 0.2392], ["O", 0.6246, 0.2786, 0.5552], ["O", 0.599, 0.6817, 0.6619], ["O", 0.9935, 0.5148, 0.8196], ["In", 0.9586, 0.6125, 0.6559], ["In", 0.8205, 0.3047, 0.2889], ["In", 0.7274, 0.1038, 0.5585], ["Si", 0.4571, 0.2889, 0.9969], ["O", 0.4267, 0.857, 0.7249], ["O", 0.6547, 0.1286, 0.7231], ["In", 0.4726, 0.0004, 0.0303], ["Si", 0.9975, 0.0874, 0.6245], ["O", 0.8902, 0.1793, 0.6072], ["In", 0.0887, 0.1831, 0.3607], ["O", 0.8077, 0.9532, 0.489], ["In", 0.7012, 0.5855, 0.8069], ["O", 0.7251, 0.7043, 0.4132], ["O", 0.0391, 0.4852, 0.548], ["O", 0.6016, 0.994, 0.9042], ["In", 0.2473, 0.2244, 0.682], ["Si", 0.6417, 0.3923, 0.4668], ["O", 0.9708, 0.3175, 0.3781], ["In", 0.5378, 0.452, 0.2052], ["O", 0.3461, 0.0811, 0.7185], ["O", 0.3463, 0.3395, 0.3059], ["O", 0.4018, 0.5553, 0.2864], ["O", 0.536, 0.6178, 0.1191], ["O", 0.1843, 0.7404, 0.912], ["O", 0.3335, 0.3491, 0.0265], ["O", 0.1231, 0.8143, 0.3727], ["Si", 0.2985, 0.5381, 0.7151], ["O", 0.6839, 0.2097, 0.9223], ["O", 0.9064, 0.395, 0.1404], ["O", 0.2136, 0.8976, 0.7404], ["In", 0.4404, 0.2475, 0.4413], ["Si", 0.5421, 0.5555, 0.6361], ["In", 0.908, 0.3548, 0.5377], ["O", 0.9249, 0.2832, 0.8499], ["O", 0.9154, 0.6124, 0.3114], ["O", 0.4011, 0.2845, 0.6045], ["Si", 0.6136, 0.7171, 0.0514], ["O", 0.1636, 0.2848, 0.5203], ["O", 0.238, 0.6652, 0.7065], ["O", 0.6266, 0.962, 0.2638], ["O", 0.9345, 0.8015, 0.9441], ["Si", 0.6996, 0.0896, 0.8541]]}, "run_times": ["r²SCAN and HSE06 on the channel's crystal in our DFT code (8 atoms): 8 s on 16 vCPUs (Intel Xeon).", "melt, quench and vibrations of the glass with PET-MAD, 6 runs (116 atoms): 1,939 to 2,180 s each on 4 vCPUs (AMD EPYC).", "r²SCAN relaxation of the glass in our DFT code, 6 runs (116 atoms): 152 to 757 s each on 16 vCPUs (AMD EPYC, Intel Xeon).", "levels of the glass in our DFT code, once with HSE06 and twice with dielectric-dependent PBE0, 6 runs (116 atoms): 244 to 493 s each on 16 vCPUs (AMD EPYC, Intel Xeon).", "melt and quench of the insulator on the channel with PET-MAD, 10 runs (288 atoms): 584 to 1,911 s each on 16 vCPUs (AMD EPYC, Intel Xeon).", "r²SCAN relaxation of the stack in our DFT code, 10 runs (384 atoms): 197 to 562 s each on 16 vCPUs (AMD EPYC, Intel Xeon)."]}